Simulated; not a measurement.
{"formula": "TlInP2Se6", "space_group": "P-1", "property": "relaxed structure and ground state", "method": {"name": "r²SCAN+D4", "program": "dft", "in_general": "The crystal is relaxed with density functional theory in a plane-wave PAW code, using r²SCAN+D4, with spin. That is r²SCAN, a meta-GGA functional, with the D4 correction for dispersion forces. DFT starts from a learned potential's guess (PET-MAD or PET-OMat) where that lies near the starting structure, and from the starting structure too where the guess goes far. A few collinear magnetic orders are tried wherever a moment survives, and the relaxation keeps the starting symmetry unless such an order lowers it. All this is at 0 K, for perfectly ordered crystals, without zero-point energy, spin–orbit coupling or a Hubbard U. D4 adds an attraction between pairs of atoms, whose strength goes by their elements, their numbers of neighbours and their estimated charges, and a term for triples. For many elements the pairs' strength can change abruptly with the number of neighbours, which put steps of up to 40 meV per atom in the energies of their measured crystals as we scaled the cells. Such steps turned up with Be, Na, Mg, K, Ca, Cr, Mn, Fe, Co, Ni, Rb, Sr, Tc, Ru, Pd, In, Sn, Cs, Ba, Eu, Re, Os, Tl and Pb, though seldom with some of them. Smaller ones, of up to about 7 meV per atom, also turned up with some of the other elements, most often Mo and W.", "caveats": ["Spin–orbit coupling, which is left out, may narrow this gap. In our tests on 202 insulators with thallium, pooled over methods from PBE and r²SCAN to hybrids and G₀W₀, it took 0.15 eV off the gap in the median, and up to 1.0."]}, "notes": ["The dispersion term of r²SCAN+D4 can change abruptly with an atom's number of neighbours. As we scaled measured crystals' cells, this put steps of up to 8 meV per atom in the energies of some with In, and of up to 13 meV per atom in the energies of some with Tl. We didn't check this crystal or its elements' references for such a step. One could make its cell and energy wrong."], "structure": {"cell": {"a": 6.487, "b": 7.644, "c": 12.263, "alpha": 100.79, "beta": 93.48, "gamma": 113.07}, "sites": [["Tl", "2i", 0.1927, 0.3236, 0.0387], ["In", "2i", 0.2926, 0.0699, 0.5907], ["P", "2i", 0.071, 0.6572, 0.2974], ["P", "2i", 0.2005, 0.9462, 0.2469], ["Se", "2i", 0.0516, 0.2817, 0.5378], ["Se", "2i", 0.0917, 0.9796, 0.7726], ["Se", "2i", 0.1968, 0.5554, 0.8277], ["Se", "2i", 0.3303, 0.9138, 0.0918], ["Se", "2i", 0.3603, 0.5801, 0.318], ["Se", "2i", 0.4676, 0.1547, 0.3895]], "relaxed_in": "r²SCAN+D4", "starting_structure": "a measured one from the Crystallography Open Database", "before_relaxation": {"space_group": "P-1", "cell": {"a": 6.431, "b": 7.5, "c": 12.124, "alpha": 100.55, "beta": 93.74, "gamma": 113.45}, "sites": [["Tl", "2i", 0.1888, 0.3281, 0.0387], ["In", "2i", 0.2938, 0.0696, 0.5937], ["P", "2i", 0.066, 0.6531, 0.2967], ["P", "2i", 0.1999, 0.946, 0.2467], ["Se", "2i", 0.0563, 0.285, 0.5373], ["Se", "2i", 0.0946, 0.9807, 0.7765], ["Se", "2i", 0.2043, 0.5604, 0.8306], ["Se", "2i", 0.329, 0.9095, 0.0897], ["Se", "2i", 0.3573, 0.5744, 0.3171], ["Se", "2i", 0.4689, 0.1586, 0.39]]}}, "values": {"volume_Å3_per_atom": 27.18, "density_g_per_cm3": 5.22, "formation_energy_eV_per_atom": -0.385, "band_gap_eV": 1.8, "least_direct_gap_eV": 1.89, "magnetic_order": "none"}, "measured": ["Measured at 175 K: a = 6.431 Å, b = 7.500 Å, c = 12.124 Å, α = 100.55°, β = 93.74° and γ = 113.45° (McGuire et al., Chemistry of Materials, 2005; COD 4000513). The relaxed volume is 4.3% larger. In the measured cell, the relaxed fractional coordinates put every atom within 0.06 Å of its measured place."], "notes_on_the_results": {"notes": ["Relaxed TlInP₂Se₆: space group P-1, 20 atoms in the primitive cell, 27.18 Å³ per atom, 5.22 g/cm³", "Neighbours: Tl has 8 Se at 3.29 to 3.87 Å [1 more Se at 4.15 Å]. In has 6 Se at 2.71 to 2.86 Å [InSe₆ octahedron, angles 81 to 102°]. P1 and P2 have 3 Se at 2.13 to 2.25 Å and 1 P at 2.26 Å. Se1 and Se6 have 1 P at 2.24 to 2.25 Å and 2 In at 2.76 to 2.86 Å. Se2 has 1 P at 2.19 Å, 1 In at 2.72 Å (P–Se–In 103°) and 2 Tl at 3.63 and 3.65 Å. Se3 has 1 P at 2.13 Å and 3 Tl (1 at 3.39, 1 at 3.42 and 1 at 3.87 Å). Se4 has 1 P at 2.14 Å and 2 Tl at 3.29 and 3.73 Å. Se5 has 1 P at 2.19 Å, 1 In at 2.71 Å (P–Se–In 103°) and 1 Tl at 3.48 Å. The shortest Tl–P distance is 3.89 Å and In–In 3.93 Å.", "DFT ends in this structure both from the starting structure and from a learned potential's guess.", "Formation energy: −0.385 eV per atom, from hcp Tl (space group P6_3/mmc), fcc In (space group Fm-3m, not its usual form), black P (space group Cmce; measured enthalpies usually start from red P or else from white P, which lies higher) and trigonal Se (space group P3_121).", "Magnetism: no moments survive from a start with parallel spins.", "Band gap (r²SCAN+D4): 1.80 eV, indirect, from a point near k = (−0.43, 0.38, 0.47) to a point near k = (0, −0.08, 0.38). The least direct gap is 1.89 eV, at a point near k = (−0.47, 0.36, 0.39). Spin–orbit coupling, which is left out, may narrow this gap. In our tests on 202 insulators with thallium, pooled over methods from PBE and r²SCAN to hybrids and G₀W₀, it took 0.15 eV off the gap in the median, and up to 1.0. Here k is in the reciprocal axes of the conventional cell."]}, "run_times": {"this_calculation": ["r²SCAN+D4 single point, 2 runs (20 atoms, 18 k-points, spin-polarised): 11 to 14 s each on 16 vCPUs (AMD EPYC).", "r²SCAN+D4 relaxation, 3 runs (20 atoms): from 18 s (18 k-points, 9 steps) to 22 s (18 k-points, 11 steps) on 16 vCPUs (AMD EPYC), summing to 59 s.", "r²SCAN+D4 single point with band energies, 4 runs (20 atoms, 18 k-points): from 7 s (bands at 15 k-points) to 72 s (bands at 82 k-points) on 16 vCPUs, summing to 2.1 min.", "Together these used 57 vCPU-minutes."]}}